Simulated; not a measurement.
{"property": "capture of carriers at a defect's level", "host": "Hf₀.₅Zr₀.₅O₂ in hafnia's polar orthorhombic form, with Hf and Zr in alternate (001) planes", "formula": "HfZrO4", "space_group": "Pc", "defect": "Sc on a site of Hf next to Y on a site of Hf", "symbol": "Sc_Hf–Y_Hf", "level": "(+1/0)", "method": "Every value is calculated by DFT, and not measured, in our plane-wave PAW DFT code. Each is under its method's name: the screened hybrid HSE06; DD-r²SCAN, which is r²SCAN with a share of 1/ε∞ = 0.205 of unscreened exact exchange; the middle-range hybrid HISS; or plain r²SCAN, whose gap is too narrow. The cell has 144 sites, on r²SCAN's lattice, with one mean-value k-point and smooth cutoffs centred on 510 eV (HSE06 and HISS) and 540 eV (DD-r²SCAN and r²SCAN). Each charge's start came from a search of many sites, shapes and spins in r²SCAN and HSE06, on an earlier build. HSE06 relaxed those starts. To find two states that a downhill path joins, one charge's structure is then given the other charge and relaxed. Each method relaxed both states at those spins, and followed each along the line through the minima, with closed shells kept unpolarised. Lower electronic states were searched for at both minima's structures, and not at the other points. The points take a looser SCF tolerance than the default, which moved a test's energy by under 0.2 meV. Where the carrier leaves its orbital on the defect, the difference of the two curves is extended as a straight line. Levels have Kumagai and Oba's correction (Phys. Rev. B 89, 195205), and count from that method's own band edges. The ions beyond the cell are added, as a second vibration that a point charge displaces, to the relaxation energies, Huang–Rhys factors, light, barriers and cross-sections. Cross-sections follow Alkauskas, Yan and Van de Walle (Phys. Rev. B 90, 075202), on each method's anharmonic curves. All take HSE06's electron–phonon coupling with the bands within 26 meV of the edge, uncorrected for the cell's charge, and a point charge's Sommerfeld factor at HSE06's harmonic mean mass. That analysis is by our own code. There is no spin–orbit coupling, dispersion term, vibrational entropy or narrowing of the gap by vibrations.", "lab_check": {"result": "This kind missed most of the marks that were set before it was compared with measurements. Only its levels passed. The figures are HSE06's, mostly for Si, Ge and GaN, and no gate oxide or silicon nitride was checked.", "levels": "Passed in HSE06 and DD-r²SCAN, and missed in the other two. 55 of 57 were found, and missed by 0.13 eV on average (10% of the gap), and by up to 0.67. DD-r²SCAN's missed by 0.13, HISS's by 0.18 and r²SCAN's by 0.28. Differences within a host missed by 0.14 eV, which is 90% of their mean size, though those over 0.2 eV had the right sign in 93% of pairs. The only three in oxides (Ga₂O₃ and ZnO) were all about 0.4 eV too shallow (34 to 71% of their depth). HSE06's gaps of GaN and AlN are 8% too narrow, and the other hybrids' 5 to 16% too wide. Oxides' gaps may be further off.", "relaxation_energies": "Missed. 20 were too large by 0.17 eV on average (53% of the measured mean), as an offset and not a factor, and the other hybrids' were larger still. In GaN about 0.07 eV of that comes from how the measured ones are defined. Changes within a host were good to 28%, and those over 0.1 eV had the right sign in 96% of pairs. Ten phonon energies were 37% too low, largely as they leave out the ions beyond the cell.", "light": "Missed. All 16 energies were too low, by 0.45 eV on average (17%; DD-r²SCAN's missed by 12% and HISS's by 11%) and by up to 1.3 in ZnO, though changes over 0.2 eV within a host all had the right sign. Ten widths in GaN were within 11% on average, but their order was unreliable.", "cross_sections": "Missed badly. 30 of 44 got a value. The 16 that release under three times their relaxation energy were off by a median factor of 10, and by up to 10⁵. The other 14 were off by a median factor of about 6,000, and by up to 10¹⁰ or more, nearly all too low, as were all 7 at attractive centres.", "barriers": "Missed. The cross-sections' own had a value for only 11, which missed by 0.02 eV on average, or as much as their size. Of the 16 classical barriers on the curves, 8 were under 0.1 eV, and the rest were 0.12 to 2.3 eV. So a high barrier or a small cross-section here doesn't show that the real capture is slow."}, "known_error": "A random sample, of 69 levels of 25 defects, was repeated in HSE06 in a cell about twice as large, at one k-point. In gaps over 2 eV the levels moved by 0.3% of the gap on average, the relaxation energies by 1.5% of their mean and the barriers by 5% of theirs. In narrower gaps those were 1.3%, 7% and 27%, the last mostly in a few cases. Cross-sections typically moved under twofold, but at worst by over 10⁵ (in Ge). By the later, fuller set of those repeats, about one in nine distances between the minima, and one in seven Huang–Rhys factors, moved by 10% or more. Searching 26 crossings in all coordinates changed their barriers by about 20% of their mean, and lowered 5 by over 0.1 eV. In a small cell, VASP's HSE06 repeated 172 sums of the two relaxation energies to 0.3% of their mean in the wider gaps, and to 0.5% in the narrower. In one more it ended in another electronic state, and was 55% higher. A barrier that rests on an extended curve is rough. Searching 61 defects again, with three times the random moves, found a lower state at 7 of their 183 stable charges (4%).", "definitions": "Q is the mass-weighted distance along the straight line from the higher charge's minimum (x = 0) to the lower's (x = 1). A charge's relaxation energy is its energy at the other's structure above its own minimum. Its phonon energy is from the cell's curvature along Q about that minimum, and its Huang–Rhys factor counts the phonons in its relaxation. A barrier on the curves is the least classical energy at which the two states meet, with the carrier at its band's edge. Tunnelling or a crossing off the line can make a real activation energy far lower, and a repulsive centre's field adds to it. Marcus's is (released − λ)²/4λ, for the mean relaxation energy λ, where the two are within twofold. A capture is inverted if it releases more than the final charge's relaxation energy. Light's energies are vertical ones, between the level and that band's edge. They're given where they lie in the gap and both charges keep the carrier on the defect, and don't show that it glows. A width is at half height, for a Gaussian. It takes one vibration along the line for all those in the cell, and so is narrower than they would give wherever soft and stiff ones both take part. A cross-section is for direct capture by many phonons alone, into one final structure, and is the coefficient over √(3kT/m), with the density-of-states mass. It leaves out capture through excited or hydrogen-like states, other vibrations, Auger capture and light, so a real one can be far larger. The carrier is taken to be in its band, though many oxides trap holes by themselves. A host's atom between the sites, with an empty site beside it, has sometimes just swung aside by about 1 Å, with its bonds whole. A small v is a vacancy.", "notes_with_values_in_HSE06_unless_they_name_another_method": ["In this host HSE06 traps a hole with no defect, about 0.35 eV from its band's edge. So a defect binds one only by as much as its level is deeper than that.", "Some of these results are doubtful; see the notes after them."], "band_gap_eV": {"HSE06": 5.62, "DD-r²SCAN": 6.33, "HISS": 6.49, "r²SCAN": 4.47}, "level_above_valence_band_eV": {"HSE06": 0.62, "DD-r²SCAN": 0.96, "HISS": 1.06, "r²SCAN": -0.01}, "distance_between_the_minima_u½Å": {"HSE06": 2.89, "DD-r²SCAN": 2.71, "HISS": 2.72, "r²SCAN": 2.5}, "longest_move_of_an_atom_Å": {"HSE06": 0.22, "DD-r²SCAN": 0.18, "HISS": 0.17, "r²SCAN": 0.19}, "part_of_each_relaxation_energy_from_ions_beyond_the_cell_eV": 0.29, "states": [{"charge": 1, "net_spin_μB": 1, "structure_in_HSE06": "One Sc lies on a 7-fold site of Hf, with 7 O at 2.09 to 2.46 Å. One Y lies on a 7-fold site of Hf, with 7 O at 2.16 to 2.35 Å. Those two atoms are 3.41 Å apart. Of the host's other atoms, these have drawn together: O–O from 2.72 to 1.46 Å. Of the host's other atoms, these have drawn apart: O–Hf from 2.14 to 3.21 Å.", "relaxation_is_a_rough_one_from_an_extended_curve_in": "HSE06, DD-r²SCAN and r²SCAN", "relaxation_energy_eV": {"HSE06": 1.08, "DD-r²SCAN": 1.16, "HISS": 1.31, "r²SCAN": 0.67}, "phonon_energy_meV": {"HSE06": 31, "DD-r²SCAN": 33, "HISS": 35, "r²SCAN": 26}, "Huang_Rhys_factor": {"HSE06": 29.0, "DD-r²SCAN": 30.0, "HISS": 33.0, "r²SCAN": 18.0}}, {"charge": 0, "net_spin_μB": 0, "structure_in_HSE06": "One Sc lies on a 7-fold site of Hf, with 7 O at 2.09 to 2.47 Å. One Y lies on a 7-fold site of Hf, with 7 O at 2.16 to 2.34 Å. Those two atoms are 3.41 Å apart. Of the host's other atoms, these have drawn together: O–O from 2.72 to 1.46 Å. Of the host's other atoms, these have drawn apart: O–Hf from 2.14 to 3.20 Å.", "relaxation_energy_eV": {"HSE06": 1.55, "DD-r²SCAN": 1.45, "HISS": 1.47, "r²SCAN": 1.15}, "phonon_energy_meV": {"HSE06": 35, "DD-r²SCAN": 37, "HISS": 38, "r²SCAN": 34}, "Huang_Rhys_factor": {"HSE06": 39.0, "DD-r²SCAN": 35.0, "HISS": 35.0, "r²SCAN": 29.0}}], "electron_capture": {"reaction": "Sc_Hf–Y_Hf(+1) + e⁻ → Sc_Hf–Y_Hf(0)", "centre": "attractive", "energy_released_eV": {"HSE06": 5.0, "DD-r²SCAN": 5.37, "HISS": 5.43, "r²SCAN": 4.48}, "barrier_on_the_curves_eV": {"HISS": "over 2.5"}, "Marcus's_barrier_eV": {"HSE06": "over 2.5", "DD-r²SCAN": "over 2.5", "HISS": "over 2.5", "r²SCAN": "over 2.5"}, "emitted_light_eV": {"HSE06": 3.45, "DD-r²SCAN": 3.92, "HISS": 3.97, "r²SCAN": 3.32}, "its_width_at_0_K_eV": {"HSE06": 0.65, "DD-r²SCAN": 0.62, "HISS": 0.61, "r²SCAN": 0.59}, "doubts_on_the_cross_section": "In HSE06 the capture releases over three times its relaxation energy, where one vibration gives far too little, and other routes usually take over. An attractive centre often captures much faster through its hydrogen-like states.", "direct_multiphonon_cross_section_at_300_K_cm²": {"HSE06": "under 1e-24", "DD-r²SCAN": "under 1e-24", "HISS": "under 1e-24", "r²SCAN": "under 1e-24"}, "in_HSE06": {"coupling_eV_per_u½Å": 0.01, "coupling_taken_at": "Sc_Hf–Y_Hf(+1)", "Sommerfeld_factor_at_300_K": 9.2}}, "hole_capture": {"reaction": "Sc_Hf–Y_Hf(0) + h⁺ → Sc_Hf–Y_Hf(+1)", "centre": "neutral", "energy_released_eV": {"HSE06": 0.62, "DD-r²SCAN": 0.96, "HISS": 1.06, "r²SCAN": -0.01}, "barrier_rests_on_an_extended_curve_in": "HSE06, DD-r²SCAN and r²SCAN", "barrier_on_the_curves_eV": {"HSE06": 0.06, "DD-r²SCAN": 0.01, "HISS": 0.02}, "Marcus's_barrier_eV": {"HSE06": 0.09, "DD-r²SCAN": 0.02, "HISS": 0.02, "r²SCAN": 0.23}, "absorbed_light_that_frees_the_carrier_eV": {"HSE06": 2.17, "DD-r²SCAN": 2.41, "HISS": 2.53, "r²SCAN": 1.14}, "doubts_on_the_cross_section": "A value over 1.7e-14 cm² passes what s-wave scattering allows at 300 K, so it only shows that the capture is very fast.", "direct_multiphonon_cross_section_at_300_K_cm²": {"HSE06": 7.6e-15, "DD-r²SCAN": 3.8e-14, "HISS": 3.1e-14, "r²SCAN": 3.2e-17}, "its_range_among_the_hybrids_in_decades": 0.7, "in_HSE06": {"coupling_eV_per_u½Å": 0.048, "coupling_taken_at": "Sc_Hf–Y_Hf(+1)", "Sommerfeld_factor_at_300_K": 1.0, "coefficient_at_300_K_cm³_per_s": 5.6e-08, "cross_section_cm²": {"150 K": 6.6e-15, "450 K": 8.5e-15}, "its_activation_energy_near_300_K_eV": 0.01}}, "agreement_between_methods": {"the_level_lies": {"in the gap's lower half": "HSE06, DD-r²SCAN and HISS", "outside the gap": "r²SCAN"}, "the_lower_barrier_on_the_curves_is": {"the hole's": "HSE06, DD-r²SCAN, HISS and r²SCAN"}, "the_electron's_capture_is": {"inverted": "HSE06, DD-r²SCAN, HISS and r²SCAN"}, "the_hole's_capture_is": {"not inverted": "HSE06, DD-r²SCAN, HISS and r²SCAN"}, "range_of_λ_among_the_hybrids_as_percent_of_its_mean": 6}, "atoms_in_HSE06": {"orbital_that_takes_the_carrier": "By Löwdin's projections at x = 0.5 and one k-point, which can make like atoms differ, it has 44% on O10 (mostly p) and 32% on O15 (mostly p), and 7% on the half of the atoms that is furthest from the defect.", "bonds_and_near_distances_that_change_most_Å_from_+1_to_0": ["O10–O15 2.27 → 2.67", "O15–Zr3 2.429 → 2.169", "Zr2–O10 2.102 → 1.988", "Zr2–O18 2.167 → 2.250", "Zr1–O16 2.181 → 2.257", "O10–Y1 2.344 → 2.270", "O17–Zr1 2.071 → 2.137"], "columns": "atom | place at x = 0, in Å from the defect's middle | move to x = 1, in Å | moments at x = 0 and 1, in μB | Bader charges likewise", "nearest_atoms": ["Sc1 | -1.26 1.15 0.05 | -0.01 0.00 0.01 | 0.00 0.00 | 2.18 2.18", "Y1 | 1.26 -1.15 -0.05 | -0.01 -0.01 0.04 | 0.01 0.00 | 2.28 2.27", "O1 | -0.31 -0.10 -1.33 | -0.01 0.00 0.01 | 0.00 0.00 | -1.39 -1.39", "O2 | -2.75 0.25 1.24 | -0.02 0.00 0.00 | 0.00 0.00 | -1.38 -1.38", "O3 | -0.13 -0.10 1.33 | -0.03 0.01 0.00 | 0.00 0.00 | -1.38 -1.38", "O4 | 0.32 2.31 -0.78 | 0.00 0.00 0.01 | 0.00 0.00 | -1.38 -1.38", "O5 | -0.78 2.29 1.79 | 0.00 0.01 0.01 | 0.00 0.00 | -1.35 -1.36", "O6 | 0.37 -2.94 -0.84 | 0.00 0.00 0.01 | 0.00 0.00 | -1.38 -1.38", "O7 | -2.53 2.72 -0.80 | -0.01 -0.01 -0.01 | 0.00 0.00 | -0.75 -0.76", "O8 | 3.06 -2.21 -0.89 | 0.03 0.02 0.05 | 0.00 0.00 | -1.36 -1.38", "O9 | 2.42 0.32 -1.33 | 0.00 0.00 0.00 | 0.00 0.00 | -1.40 -1.40", "O10 | 2.04 -2.26 1.86 | -0.17 0.10 0.07 | 0.51 0.00 | -1.05 -1.37", "O11 | 2.56 0.28 1.29 | 0.01 0.00 0.00 | 0.00 0.00 | -1.38 -1.39", "O12 | -2.97 0.10 -1.38 | -0.01 0.00 0.00 | 0.00 0.00 | -1.36 -1.36", "O13 | -0.68 -2.77 1.73 | -0.10 -0.03 0.02 | 0.03 0.00 | -1.37 -1.38", "Zr1 | 3.62 -0.97 2.58 | -0.04 -0.13 -0.05 | -0.01 0.00 | 2.73 2.73", "Zr2 | 0.93 -3.91 2.53 | 0.02 0.10 -0.01 | 0.00 0.00 | 2.74 2.73", "O15 | 4.26 -2.71 1.73 | 0.21 -0.04 0.03 | 0.39 0.00 | -1.13 -1.37", "O16 | 2.34 0.29 3.82 | 0.00 -0.01 0.00 | 0.00 0.00 | -1.39 -1.39", "O17 | 5.00 -0.05 3.82 | -0.01 -0.04 -0.03 | 0.00 0.00 | -1.38 -1.39", "O18 | -0.31 -5.18 3.78 | -0.01 0.01 0.01 | 0.00 0.00 | -1.39 -1.39", "Zr3 | 6.26 -3.77 2.62 | -0.03 0.04 -0.04 | 0.01 0.00 | 2.73 2.73"]}, "curves_in_HSE06": {"columns": "x | Q in u½Å | the cell's energy in eV above its own minimum, of Sc_Hf–Y_Hf(+1) | of Sc_Hf–Y_Hf(0). Brackets mark a point that the curve leaves out, as one charge's electrons are changing their state there or before it, and a dash one that wasn't obtained.", "points": ["-1.43 | -4.13 | 2.636 | (7.896)", "-1.10 | -3.17 | 1.434 | 5.923", "-0.75 | -2.18 | 0.628 | 4.051", "-0.40 | -1.15 | 0.162 | 2.511", "0.00 | 0.00 | 0.000 | 1.260", "0.25 | 0.72 | 0.057 | 0.703", "0.50 | 1.45 | 0.215 | 0.311", "0.75 | 2.17 | 0.451 | 0.078", "1.00 | 2.89 | (0.652) | 0.000", "1.34 | 3.86 | (0.795) | 0.143", "1.69 | 4.88 | – | 0.609", "2.03 | 5.87 | – | 1.417", "2.38 | 6.87 | – | 2.626"]}, "host_crystal": {"primitive_cell_Å": ["0.0000 5.0511 0.0000", "-0.0077 0.0000 5.0781", "5.2654 0.0000 -0.0080"], "supercell_matrix": [[-2, 1, -1], [1, -2, -1], [-1, -2, 1]], "nearest_image_Å": 12.5, "means_over_directions_in_r²SCAN": {"optical_permittivity": 4.88, "static_permittivity": 23.6, "mean_longitudinal_optical_phonon_meV": 83}, "masses_of_one_band_and_valley_in_HSE06": {"electron": {"density_of_states": 1.8, "harmonic_mean": 1.8}, "hole": {"density_of_states": 2.5, "harmonic_mean": 1.7}}}, "notes_on_the_results": {"notes_with_values_in_HSE06_unless_they_name_another_method": ["Sc_Hf–Y_Hf(+1) is never the lowest charge (a negative U), by at least 0.15 eV: +2 and 0 are equal at 0.29 eV from the valence band's edge.", "The search for starts, in HSE06 or r²SCAN, met a state well under its own lowest Sc_Hf–Y_Hf(+1), at this charge or another, in which the host had rearranged further or another defect had formed. That state wasn't taken as a start.", "This Sc_Hf–Y_Hf(0) lies 0.48 eV above the lowest that was found at that charge, and so is metastable. The level between the two charges' lowest states is at 0.14 eV from the valence band's edge.", "In r²SCAN the level lies outside the gap, so one of the two charges would give up its carrier to a band.", "With no defect, this host traps two holes in HSE06 as an O–O bond, and this level is little deeper than that, if at all. "]}, "run_times": ["HSE06 relaxation and search for lower electronic states in our DFT code, 3 runs (144 atoms): 28 to 34 s each on one H100.", "HSE06 in our DFT code: both charges' relaxations, the points of both curves, and the searches for lower electronic states (144 atoms): 217 s on one H100.", "HSE06 relaxation of the perfect supercell, and band edges in the primitive cell, in our DFT code (144 atoms): 24 s on one H200.", "HSE06 electron–phonon couplings with the band edges in our DFT code (144 atoms): 161 s on one H100.", "DD-r²SCAN in our DFT code: both charges' relaxations, the points of both curves, and the searches for lower electronic states (144 atoms): 357 s on one H100.", "DD-r²SCAN relaxation of the perfect supercell, and band edges in the primitive cell, in our DFT code (144 atoms): 24 s on one H200.", "HISS in our DFT code: both charges' relaxations, the points of both curves, and the searches for lower electronic states (144 atoms): 346 s on one H100.", "HISS relaxation of the perfect supercell, and band edges in the primitive cell, in our DFT code (144 atoms): 34 s on one H200.", "r²SCAN in our DFT code: both charges' relaxations, the points of both curves, and the searches for lower electronic states (144 atoms): 1,036 s on 32 vCPUs (Intel Xeon 6975P-C).", "r²SCAN relaxation of the perfect supercell, and band edges in the primitive cell, in our DFT code (144 atoms): 17 s on 32 vCPUs (AMD EPYC)."]}